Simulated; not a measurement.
{"formula": "ZnC2O4", "space_group": "P2_1/c", "property": "dielectric response", "method": {"name": "r²SCAN perturbation theory, at 0 K", "program": "dft", "known_error": "In our tests against measurements, in r²SCAN, electronic permittivities of main-group and closed-shell compounds were typically 4% too high (65 crystals), and static ones under 20 were 4% off (85, mostly measured at room temperature)."}, "notes": ["The indices and the reflectance, at normal incidence, hold well below the gap and above the vibrations, and the polarisability is by Clausius and Mossotti's relation. A single permittivity is a mean over directions, and the single index and the reflectance follow from the mean electronic permittivity. The principal indices are listed lowest first, and the birefringence is their spread.", "Tensors have x along a and y in the plane of a and b, and a Born tensor is that of the atom at its site's listed position, with a row for each direction of the field. An element's sites are numbered in the structure's order.", "The listed frequencies are harmonic, at Γ and transverse, with each degenerate set given once. Stability away from Γ wasn't calculated.", "The remaining notes are on the crystal's structure and ground state.", "The gap in r²SCAN is typically 20 to 30% too narrow, by our tests."], "structure": {"cell": {"a": 5.331, "b": 5.118, "c": 6.132, "beta": 119.68}, "sites": [["Zn", "2a", 0, 0, 0], ["C", "4e", 0.4554, 0.1182, 0.9101], ["O", "4e", 0.2015, 0.2029, 0.8223], ["O", "4e", 0.3574, 0.7099, 0.6351]], "relaxed_in": "r²SCAN", "starting_structure": "a calculated one from the Materials Project"}, "values": {"static_permittivity": 14.4, "electronic_permittivity": 3.0, "ionic_permittivity": 11.4, "refractive_index": 1.73, "principal_refractive_indices": [1.65, 1.66, 1.876], "birefringence": 0.226, "reflectance_below_the_gap": 0.072, "electronic_polarisability_Å3_per_formula_unit": 6.94, "static_permittivity_tensor": [[7.25, 0, 1.67], [0, 12.5, 0], [1.67, 0, 23.5]], "electronic_permittivity_tensor": [[3.52, 0, 0.01], [0, 2.75, 0], [0.01, 0, 2.72]], "born_charges_e": [{"site": "Zn", "mean": 2.43, "tensor": [[3.04, 0.21, 0.23], [0.1, 2.09, 0.35], [0.08, 0.28, 2.16]]}, {"site": "C", "mean": 1.66, "tensor": [[2.87, 0.04, 0.01], [-0.09, 1.11, -0.1], [0.09, -0.13, 1.01]]}, {"site": "O1", "mean": -1.47, "tensor": [[-2.18, 0.36, -0.42], [0.14, -1.07, 0.46], [-0.18, 0.49, -1.15]]}, {"site": "O2", "mean": -1.41, "tensor": [[-2.22, 0.47, 0.3], [0.15, -1.08, -0.3], [0.04, -0.27, -0.94]]}], "infrared_active_frequencies_cm-1": [60, 72, 120, 159, 174, 208, 215, 241, 242, 328, 332, 477, 480, 520, 530, 811, 813, 1349, 1352, 1619, 1628], "permittivity_that_each_adds": [6.67, 2.78, 0.0, 0.29, 0.21, 0.17, 0.01, 0.07, 0.12, 0.45, 0.02, 0.01, 0.07, 0.14, 0.08, 0.04, 0.03, 0.03, 0.02, 0.21, 0.0], "other_optical_frequencies_cm-1": [92, 222, 228, 236, 256, 266, 531, 577, 617, 622, 820, 825, 920, 922, 1474, 1486, 1617, 1635], "highest_polar_longitudinal_frequency_cm-1": 1761}, "ground_state": {"method": "r²SCAN", "program": "dft", "energy_above_hull_meV_per_atom": 81, "magnetic_order": "none"}, "notes_on_the_results": {"notes": ["Of the 11.4 that the ions add to the mean permittivity, 6.67 comes from the vibration at 60 cm⁻¹ (kinetic energy 68% Zn and 23% O) and 2.78 from that at 72 cm⁻¹ (82% Zn and 13% O). The polar vibrations' mean frequency, weighted by what each adds and taken over inverse squares, is 68 cm⁻¹.", "The lowest optical vibration's kinetic energy is 68% Zn and 23% O, and the highest one's 77% C and 23% O.", "The structure's symmetry forbids piezoelectricity."]}, "run_times": {"this_property": ["r²SCAN DFPT Γ-point phonons, permittivity and Born charges with their ground state (14 atoms, 72 k-points, further k-points of its own for the field's response): 23 s on 16 vCPUs (AMD EPYC)."]}}